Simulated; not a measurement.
{"material": "amorphous Ta₀.₇Ti₀.₃O₂.₃₅ on monolayer MoS₂", "family": "amorphous insulators on monolayer channels", "design": {"channel": "MoS2", "host": "Ta", "guest": "Ti", "share": 0.3, "nitrogen": 0}, "what": "one periodic stack of amorphous Ta₀.₇Ti₀.₃O₂.₃₅ and monolayer MoS₂, with two interfaces", "formula": "Mo12Ta24Ti10H8O84S24", "method": "A stack is periodic, with one perfect trigonal prismatic sheet of 12 formula units between the two faces of a film of the insulator. The film was melted and quenched alone by the learned potential PET-MAD, with every mass set to 25 u, and four hydrogens on each face, which extra anions balance (two H₂O in an oxide). Restraints kept it within 21 Å, the anions apart, and each hydrogen on an anion near its face. That potential, with D3's dispersion, laid the sheet on the film and set the stack's height. Then r²SCAN+rVV10 relaxed its atoms for up to about eight steps at Γ, and r²SCAN at one other k-point lined up the sheet and the film's middle by the potentials at their atoms. The insulator's edges are medians over 6 cells of the glass alone, which PET-MAD quenched and r²SCAN relaxed. They are from PBE0 with 1/ε∞ of exact exchange, in one snapshot of PET-MAD's zero-point and 300 K vibrations. The sheet is cut from the 2H crystal, as r²SCAN+rVV10 relaxes that. Its edges are the free sheet's in HSE06, each moved as spin–orbit coupling moves r²SCAN's. The code is our DFT code, but for the crystal, the spin–orbit shifts and the glass's ε∞, which are VASP's.", "check_against_measurements": {"summary": "This method failed its check, against 20 barriers for holes by photoemission on MoS₂ and WS₂ of one or more layers. A change of insulator was 1.31 eV off (root mean square), where 0.5 was allowed and predicting no change gives 1.28. The values were 1.0 eV off, and the worst, one each of TiO₂ and ZnO, 2.5 eV. Three changes of channel on silica were 0.95 eV off, against 0.57. Six conduction edges by internal photoemission were from 0.4 eV too low to 1.4 eV too high. These figures are from before hydrogen was tethered to the anions in the melt. The channel's gap, which the barrier for electrons subtracts, is unchecked, as are the density, the permittivity and the bonds.", "properties": {}}, "caveats": ["The barriers rest on the dipoles of the film's faces, which the potential and the assumed amount of hydrogen set, and the standard errors leave that out. The potential feels no long-range field, and nothing keeps a film unpolarised. So a stack's barriers are for the film's middle, between faces whose own can differ by 2 eV. An insulator that is grown on a sheet may meet it quite differently, and its screening of the sheet's gap isn't included.", "A stack has a gap if r²SCAN gives it over 0.3 eV at its one k-point. The others are averaged in, and the mean is unsound if they are the majority.", "By our own rule, a cell is partly crystallised if its cations' strongest Bragg peak is over half a perfect crystal's. Glassy ones have 0.15 to 0.4 of it, and some lie between.", "The hybrid's gaps of these glasses can miss those of real films by about 2 eV either way. Silica's is 9.9 eV against a measured 8.9 (Afanas'ev and Stesmans, 2000).", "The quick quench leaves defects in some films, such as molecules of water, or silicon with under four anions."], "this_stack": {"electron_barrier_ev": 0.819, "hole_barrier_ev": 2.291, "r2scan_gap_at_one_k_point_ev": 1.986}, "mean_of_all_stacks": {"electron_barrier_ev": 0.908, "hole_barrier_ev": 2.202, "percent_with_a_gap": 100.0}, "partly_crystallised": false, "strongest_bragg_peak_of_the_cations": 0.266, "closest_pair_across_without_hydrogen": {"atoms": "S–O", "angstrom": 2.85}, "hydrogens_on_no_anion": 0, "quench_ps": 13.8, "structure_from_learned_potential": {"lattice_angstrom": [[11.0, 0.0, 0.0], [-5.5, 9.526, 0.0], [0.0, 0.0, 24.2]], "sites_fractional": [["Mo", 0.1397, 0.6445, 0.0639], ["S", 0.8069, 0.3108, 0.9988], ["S", 0.8068, 0.312, 0.1275], ["Mo", 0.3056, 0.9768, 0.0636], ["S", 0.9736, 0.6445, 0.9994], ["S", 0.9724, 0.6432, 0.1279], ["Mo", 0.1402, 0.1427, 0.0644], ["S", 0.8064, 0.8097, 0.9997], ["S", 0.8059, 0.8099, 0.1282], ["Mo", 0.3058, 0.4769, 0.0637], ["S", 0.974, 0.1441, 0.0008], ["S", 0.9716, 0.1435, 0.1269], ["Mo", 0.4721, 0.8103, 0.0642], ["S", 0.1403, 0.4789, 0.9995], ["S", 0.1398, 0.4783, 0.1281], ["Mo", 0.4729, 0.3102, 0.0633], ["S", 0.1388, 0.9765, 0.9997], ["S", 0.1396, 0.9761, 0.1284], ["Mo", 0.6397, 0.6431, 0.0638], ["S", 0.3043, 0.3087, 0.9998], ["S", 0.307, 0.3108, 0.1281], ["Mo", 0.8047, 0.9752, 0.0637], ["S", 0.4728, 0.6444, 0.9999], ["S", 0.4727, 0.6431, 0.128], ["Mo", 0.6397, 0.1444, 0.0634], ["S", 0.306, 0.8105, 0.9996], ["S", 0.3058, 0.8115, 0.1283], ["Mo", 0.8067, 0.4772, 0.0632], ["S", 0.4723, 0.1433, 0.999], ["S", 0.4724, 0.1441, 0.1274], ["Mo", 0.9728, 0.8098, 0.064], ["S", 0.6397, 0.4776, 0.9991], ["S", 0.6399, 0.4765, 0.1277], ["Mo", 0.9732, 0.3124, 0.0636], ["S", 0.6379, 0.9759, 0.9999], ["S", 0.6397, 0.9779, 0.1276], ["O", 0.9478, 0.098, 0.3558], ["O", 0.1891, 0.1417, 0.3844], ["O", 0.2014, 0.1853, 0.8164], ["O", 0.9803, 0.8776, 0.4132], ["O", 0.6452, 0.1458, 0.2264], ["Ta", 0.1874, 0.8353, 0.7031], ["Ta", 0.5447, 0.8064, 0.59], ["O", 0.5938, 0.0355, 0.8539], ["Ta", 0.4473, 0.8958, 0.4742], ["Ta", 0.4019, 0.4436, 0.6532], ["O", 0.6263, 0.6303, 0.2831], ["O", 0.4208, 0.0916, 0.5843], ["O", 0.5972, 0.7228, 0.8561], ["O", 0.772, 0.4644, 0.7015], ["Ti", 0.6319, 0.4242, 0.4861], ["O", 0.6788, 0.0385, 0.5854], ["O", 0.9885, 0.7246, 0.7111], ["Ti", 0.305, 0.1696, 0.7586], ["O", 0.1993, 0.6914, 0.7507], ["O", 0.8162, 0.3179, 0.8499], ["O", 0.3179, 0.3616, 0.3227], ["O", 0.7573, 0.3955, 0.4531], ["O", 0.1883, 0.448, 0.7912], ["O", 0.6195, 0.3907, 0.8554], ["O", 0.0347, 0.8351, 0.5363], ["O", 0.6795, 0.198, 0.7571], ["Ta", 0.2464, 0.361, 0.8436], ["O", 0.5808, 0.4755, 0.3884], ["O", 0.207, 0.1282, 0.5476], ["Ti", 0.5426, 0.7344, 0.2989], ["O", 0.6544, 0.3617, 0.5535], ["Ti", 0.7959, 0.3198, 0.695], ["O", 0.2283, 0.9027, 0.3891], ["Ti", 0.5747, 0.0127, 0.7069], ["O", 0.0333, 0.1203, 0.6988], ["O", 0.4262, 0.4202, 0.7878], ["O", 0.3061, 0.9434, 0.4928], ["O", 0.3931, 0.6385, 0.3455], ["O", 0.2101, 0.4417, 0.5376], ["Ta", 0.8626, 0.0025, 0.7374], ["O", 0.1121, 0.3931, 0.3399], ["O", 0.622, 0.1776, 0.6576], ["O", 0.5981, 0.8698, 0.5078], ["Ta", 0.0324, 0.7407, 0.387], ["O", 0.09, 0.8418, 0.3065], ["O", 0.0768, 0.3131, 0.8787], ["Ta", 0.2608, 0.0284, 0.3317], ["O", 0.0301, 0.2355, 0.2495], ["O", 0.8738, 0.9374, 0.5023], ["O", 0.8636, 0.6267, 0.3445], ["O", 0.5927, 0.5443, 0.6671], ["O", 0.8027, 0.1054, 0.6877], ["Ta", 0.5879, 0.183, 0.2879], ["O", 0.3009, 0.423, 0.4336], ["O", 0.7171, 0.808, 0.5871], ["O", 0.061, 0.4353, 0.4398], ["O", 0.4418, 0.1667, 0.7983], ["O", 0.3261, 0.7035, 0.4493], ["O", 0.3817, 0.3716, 0.5805], ["O", 0.3645, 0.5569, 0.7083], ["O", 0.9507, 0.126, 0.5789], ["Ta", 0.114, 0.2153, 0.3133], ["O", 0.7222, 0.6154, 0.5], ["Ta", 0.2374, 0.5636, 0.3942], ["O", 0.1885, 0.9852, 0.7409], ["O", 0.1918, 0.8914, 0.6295], ["O", 0.134, 0.6391, 0.3647], ["O", 0.6436, 0.3768, 0.2821], ["Ta", 0.1858, 0.5314, 0.7144], ["Ti", 0.2277, 0.6003, 0.5776], ["O", 0.09, 0.1897, 0.4745], ["Ta", 0.2638, 0.3162, 0.512], ["O", 0.8405, 0.8989, 0.8062], ["O", 0.8104, 0.8319, 0.6995], ["O", 0.855, 0.2625, 0.5194], ["Ti", 0.9895, 0.0449, 0.4273], ["O", 0.7227, 0.6315, 0.7817], ["O", 0.4984, 0.8041, 0.2402], ["Ta", 0.8415, 0.7695, 0.5433], ["O", 0.8918, 0.3307, 0.6307], ["Ta", 0.9808, 0.2207, 0.6444], ["O", 0.8466, 0.6772, 0.6119], ["Ta", 0.945, 0.4532, 0.4867], ["Ta", 0.6082, 0.1775, 0.5755], ["Ta", 0.7975, 0.0651, 0.5218], ["O", 0.9031, 0.1533, 0.7959], ["Ti", 0.9721, 0.3312, 0.8171], ["Ta", 0.7963, 0.6508, 0.6861], ["Ta", 0.6904, 0.9146, 0.841], ["O", 0.6801, 0.8822, 0.3341], ["O", 0.4071, 0.4636, 0.8888], ["O", 0.4366, 0.1962, 0.3601], ["O", 0.1732, 0.0983, 0.2789], ["O", 0.9798, 0.3861, 0.7335], ["O", 0.1898, 0.6394, 0.6492], ["O", 0.4167, 0.6147, 0.6033], ["O", 0.1647, 0.3846, 0.6504], ["O", 0.5381, 0.9572, 0.4058], ["O", 0.038, 0.5536, 0.8363], ["O", 0.3462, 0.2762, 0.6944], ["O", 0.6525, 0.9366, 0.7626], ["O", 0.3965, 0.0251, 0.2844], ["O", 0.4305, 0.3137, 0.4737], ["O", 0.0585, 0.5617, 0.5468], ["O", 0.3646, 0.7851, 0.5557], ["O", 0.8109, 0.0091, 0.9008], ["Ta", 0.6226, 0.2091, 0.8283], ["Ti", 0.685, 0.5311, 0.3229], ["Ti", 0.7158, 0.0329, 0.3749], ["O", 0.7158, 0.1756, 0.3382], ["O", 0.9847, 0.6344, 0.4516], ["Ta", 0.3865, 0.3322, 0.3889], ["O", 0.397, 0.9487, 0.7184], ["O", 0.8154, 0.0715, 0.4402], ["O", 0.5835, 0.091, 0.5032], ["O", 0.5385, 0.8662, 0.6605], ["Ta", 0.2245, 0.9732, 0.5564], ["Ta", 0.5669, 0.5216, 0.8357], ["H", 0.5275, 0.8997, 0.2297], ["H", 0.0262, 0.8347, 0.278], ["H", 0.0016, 0.1879, 0.2143], ["H", 0.0202, 0.3838, 0.3383], ["H", 0.9542, 0.5595, 0.8414], ["H", 0.9007, 0.0944, 0.8968], ["H", 0.7755, 0.7339, 0.7907], ["H", 0.0967, 0.6231, 0.8082]]}, "structure_after_r2scan": {"lattice_angstrom": [[11.0, 0.0, 0.0], [-5.5, 9.526, 0.0], [0.0, 0.0, 24.2]], "sites_fractional": [["Mo", 0.1089, 0.6428, 0.0637], ["S", 0.7758, 0.3094, 0.9985], ["S", 0.775, 0.3105, 0.1277], ["Mo", 0.2755, 0.9757, 0.0638], ["S", 0.9424, 0.6432, 0.9989], ["S", 0.9414, 0.6419, 0.1282], ["Mo", 0.1094, 0.142, 0.0648], ["S", 0.775, 0.8082, 0.9993], ["S", 0.7743, 0.8081, 0.1284], ["Mo", 0.2747, 0.4751, 0.0634], ["S", 0.9438, 0.1439, 0.0011], ["S", 0.9402, 0.1419, 0.1278], ["Mo", 0.4413, 0.8083, 0.0635], ["S", 0.1085, 0.4764, 0.999], ["S", 0.1092, 0.4765, 0.1284], ["Mo", 0.442, 0.309, 0.0634], ["S", 0.1086, 0.9761, 0.9995], ["S", 0.1089, 0.9746, 0.1289], ["Mo", 0.608, 0.6418, 0.0635], ["S", 0.2735, 0.3068, 0.9995], ["S", 0.2766, 0.3098, 0.1286], ["Mo", 0.7742, 0.9744, 0.0636], ["S", 0.4413, 0.642, 0.9989], ["S", 0.4411, 0.6411, 0.1278], ["Mo", 0.6092, 0.1428, 0.0633], ["S", 0.275, 0.8092, 0.999], ["S", 0.2756, 0.8091, 0.1284], ["Mo", 0.7752, 0.4759, 0.0631], ["S", 0.442, 0.1422, 0.9988], ["S", 0.443, 0.1428, 0.1281], ["Mo", 0.9418, 0.8091, 0.0639], ["S", 0.6084, 0.476, 0.9987], ["S", 0.6087, 0.4755, 0.128], ["Mo", 0.9421, 0.3108, 0.0639], ["S", 0.6082, 0.9747, 0.999], ["S", 0.6077, 0.9752, 0.1272], ["O", 0.9561, 0.096, 0.3558], ["O", 0.1999, 0.1433, 0.3846], ["O", 0.2083, 0.1818, 0.8151], ["O", 0.9892, 0.8772, 0.4117], ["O", 0.66, 0.1443, 0.2285], ["Ta", 0.1949, 0.8326, 0.7029], ["Ta", 0.5533, 0.8084, 0.5894], ["O", 0.599, 0.0346, 0.8524], ["Ta", 0.4557, 0.8985, 0.4735], ["Ta", 0.4105, 0.4451, 0.6523], ["O", 0.636, 0.637, 0.2785], ["O", 0.4285, 0.0915, 0.5865], ["O", 0.6005, 0.7189, 0.8548], ["O", 0.779, 0.4635, 0.7022], ["Ti", 0.6378, 0.4205, 0.4928], ["O", 0.6899, 0.04, 0.5846], ["O", 0.9959, 0.7225, 0.7119], ["Ti", 0.3132, 0.1689, 0.7573], ["O", 0.2093, 0.6911, 0.7516], ["O", 0.8254, 0.3164, 0.8509], ["O", 0.3255, 0.3593, 0.3212], ["O", 0.7594, 0.3944, 0.456], ["O", 0.1964, 0.4446, 0.7908], ["O", 0.6289, 0.3909, 0.8538], ["O", 0.0438, 0.8358, 0.5369], ["O", 0.6917, 0.1994, 0.7572], ["Ta", 0.2546, 0.3568, 0.8434], ["O", 0.5877, 0.4871, 0.3812], ["O", 0.2183, 0.1312, 0.5466], ["Ti", 0.5486, 0.7356, 0.2974], ["O", 0.6697, 0.3637, 0.5593], ["Ti", 0.8046, 0.3202, 0.6952], ["O", 0.2371, 0.9023, 0.391], ["Ti", 0.5834, 0.0126, 0.7075], ["O", 0.0443, 0.1231, 0.699], ["O", 0.4333, 0.4189, 0.7873], ["O", 0.3126, 0.9435, 0.4936], ["O", 0.4008, 0.6362, 0.3448], ["O", 0.2183, 0.4432, 0.5373], ["Ta", 0.8734, 0.0048, 0.7381], ["O", 0.1209, 0.389, 0.3419], ["O", 0.6299, 0.1749, 0.659], ["O", 0.6065, 0.874, 0.5072], ["Ta", 0.0414, 0.739, 0.3856], ["O", 0.1089, 0.8408, 0.3064], ["O", 0.0851, 0.3109, 0.8785], ["Ta", 0.2733, 0.0299, 0.3336], ["O", 0.0381, 0.2288, 0.249], ["O", 0.8843, 0.9366, 0.5023], ["O", 0.8736, 0.631, 0.3421], ["O", 0.601, 0.5451, 0.6664], ["O", 0.8136, 0.1063, 0.6876], ["Ta", 0.6027, 0.187, 0.2885], ["O", 0.311, 0.4261, 0.4335], ["O", 0.726, 0.8109, 0.5864], ["O", 0.0684, 0.4373, 0.4403], ["O", 0.453, 0.1684, 0.7953], ["O", 0.3371, 0.7045, 0.4492], ["O", 0.3932, 0.3751, 0.579], ["O", 0.3745, 0.5578, 0.7085], ["O", 0.9628, 0.1271, 0.5792], ["Ta", 0.1228, 0.2126, 0.3125], ["O", 0.7288, 0.6135, 0.5017], ["Ta", 0.2478, 0.5635, 0.3946], ["O", 0.1966, 0.9835, 0.7403], ["O", 0.1982, 0.8907, 0.6299], ["O", 0.1418, 0.6372, 0.3653], ["O", 0.653, 0.379, 0.2801], ["Ta", 0.1953, 0.5315, 0.7153], ["Ti", 0.2356, 0.6014, 0.5785], ["O", 0.0967, 0.1913, 0.4743], ["Ta", 0.2717, 0.3188, 0.5107], ["O", 0.8455, 0.8989, 0.8064], ["O", 0.8223, 0.8338, 0.6998], ["O", 0.8637, 0.2603, 0.5175], ["Ti", 0.9993, 0.044, 0.4265], ["O", 0.728, 0.6308, 0.779], ["O", 0.4992, 0.804, 0.2401], ["Ta", 0.8507, 0.7681, 0.5443], ["O", 0.8992, 0.329, 0.6302], ["Ta", 0.9911, 0.2218, 0.6446], ["O", 0.8534, 0.6774, 0.6129], ["Ta", 0.9529, 0.4558, 0.487], ["Ta", 0.616, 0.1744, 0.5766], ["Ta", 0.8112, 0.0656, 0.5217], ["O", 0.916, 0.1564, 0.795], ["Ti", 0.982, 0.3323, 0.8182], ["Ta", 0.8038, 0.6514, 0.6879], ["Ta", 0.693, 0.911, 0.841], ["O", 0.6865, 0.8847, 0.3324], ["O", 0.4151, 0.4586, 0.8885], ["O", 0.4489, 0.2011, 0.3618], ["O", 0.1824, 0.0932, 0.2804], ["O", 0.9888, 0.387, 0.7331], ["O", 0.1978, 0.6414, 0.6503], ["O", 0.4244, 0.6161, 0.6033], ["O", 0.1741, 0.3889, 0.6498], ["O", 0.5463, 0.9611, 0.4054], ["O", 0.053, 0.5539, 0.838], ["O", 0.3542, 0.2773, 0.6933], ["O", 0.6626, 0.9381, 0.7623], ["O", 0.4127, 0.0294, 0.2874], ["O", 0.4425, 0.3198, 0.4725], ["O", 0.0653, 0.5617, 0.5475], ["O", 0.3715, 0.786, 0.5562], ["O", 0.812, 0.004, 0.9006], ["Ta", 0.6322, 0.2101, 0.8281], ["Ti", 0.6961, 0.5382, 0.3176], ["Ti", 0.7249, 0.0344, 0.3745], ["O", 0.7308, 0.1829, 0.3404], ["O", 0.9893, 0.6327, 0.4509], ["Ta", 0.4007, 0.3388, 0.3874], ["O", 0.4044, 0.9463, 0.7174], ["O", 0.8227, 0.0664, 0.44], ["O", 0.584, 0.0929, 0.504], ["O", 0.5501, 0.8687, 0.6599], ["Ta", 0.2338, 0.9755, 0.557], ["Ta", 0.5738, 0.5204, 0.8354], ["H", 0.5334, 0.9007, 0.2293], ["H", 0.0495, 0.8348, 0.2761], ["H", 0.9904, 0.1873, 0.2144], ["H", 0.028, 0.3778, 0.3412], ["H", 0.976, 0.5676, 0.848], ["H", 0.9002, 0.0918, 0.9002], ["H", 0.779, 0.7323, 0.7894], ["H", 0.1122, 0.6255, 0.8106]]}, "definitions": "The barrier for holes is the channel's valence edge less the insulator's, and that for electrons is the insulator's conduction edge less the channel's. By our own rule, the glass's valence edge passes over one filled level for every 20 anions, which in oxides usually puts it 0.2 to 0.7 eV under the highest, and with nitrogen can put it further. Its conduction edge passes over up to as many empty levels that are spread over fewer than ten atoms.", "run_times": ["r²SCAN and HSE06 on the channel in our DFT code, 2 runs (3 to 12 atoms): 8 to 30 s each on 16 vCPUs (AMD EPYC, Intel Xeon).", "melt, quench and vibrations of the glass with PET-MAD, 6 runs (97 atoms): 1,392 to 2,177 s each on 4 vCPUs (AMD EPYC).", "r²SCAN relaxation of the glass in our DFT code, 6 runs (97 atoms): 193 to 1,051 s each on 16 vCPUs (AMD EPYC, Intel Xeon).", "levels of the glass in our DFT code, once with HSE06 and twice with dielectric-dependent PBE0, 6 runs (97 atoms): 262 to 552 s each on 16 vCPUs (AMD EPYC, Intel Xeon).", "melt and quench of the film with PET-MAD, 16 runs (126 atoms): 960 to 2,723 s each on 4 vCPUs (AMD EPYC, Intel Xeon).", "relaxation of the sheet on the film with PET-MAD and D3, 16 runs (162 atoms): 347 to 624 s each on 4 vCPUs (AMD EPYC).", "r²SCAN+rVV10 relaxation of the stack in our DFT code, 16 runs (162 atoms): 69 to 230 s each on 16 vCPUs (AMD EPYC, Intel Xeon)."]}